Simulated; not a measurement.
{"formula": "AlMo4S8", "space_group": "F-43m", "property": "a calculation that gave no result", "of": {"calculation": "a fit to the energies of spin orders", "settings": {"transition": "Curie"}}, "method": {"name": "a fit to the energies of spin orders, for the crystal as relaxed in r²SCAN", "program": "The DFT code for the ground state"}, "notes": ["The remaining notes are on the crystal's structure and ground state.", "r²SCAN can choose the wrong magnetic order, or give one to a crystal that really has none."], "caution": "The crystal's structure or ground state is in some doubt; see the notes after the results.", "structure": {"cell": {"a": 9.786}, "sites": [["Al", "4a", 0, 0, 0], ["Mo", "16e", 0.3984, 0.3984, 0.3984], ["S", "16e", 0.134, 0.134, 0.134], ["S", "16e", 0.6332, 0.6332, 0.6332]], "relaxed_in": "r²SCAN", "starting_structure": "a measured one from the Crystallography Open Database"}, "ground_state": {"method": "r²SCAN", "program": "dft", "energy_above_hull_meV_per_atom": 0, "magnetic_order": "ferromagnetic", "kind_of_order_is_decided_in_this_method": false}, "notes_on_the_results": {"notes": ["The calculation in r²SCAN gave no ordering temperature. The couplings were to be fitted to the energies of collinear orders. 12 runs were made, in cells of up to 26 atoms, of which 8 are left out, for moments that changed their sizes or directions. The k-meshes have 36 to 125 points. That leaves too few to fix the couplings, so there are no values. Spins that turn over or change size with their order don't follow a Heisenberg model.", "The remaining notes are on the crystal's structure and ground state.", "The magnetic order is undecided, since the lowest states are too close to rank with confidence.", "A distortion to a lower symmetry strains the crystal by up to 1.2% and shifts atoms by up to 0.05 Å, which is averaged out in the structure that is given.", "In r²SCAN, a gap as narrow as this crystal's is often half the real one, or less."]}, "run_times": {"this_calculation": ["r²SCAN single point, 8 runs (spin-polarised): from 15 s to 2.0 min (both of those: 13 atoms, 5×5×5 k-mesh) on 4 vCPUs (AMD EPYC), summing to 8.4 min.", "r²SCAN single point, 7 runs (26 atoms, spin-polarised): from 15 s (36 k-points) to 3.2 min (49 k-points) on 16 vCPUs, summing to 7.8 min.", "Together these used 2.6 vCPU-hours."]}}